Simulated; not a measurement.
{"formula": "Cu2CdSnSe2S2", "space_group": "C2", "property": "point defect", "of": {"defect": "Cd vacancy"}, "method": {"name": "DD-RSH-CAM supercell at one k-point, with the atoms held where r²SCAN left them after a search in PBEsol, and corrected for its size", "program": "VASP 6.6.1, with our DFT code for the band gap and the permittivities, and pydefect 0.10.1 for the correction"}, "notes": ["Charges from +2 to −2 were calculated, in a supercell of 48 atoms whose images lie 10.6 Å apart. There, at one mean-value k-point, away from Γ, VASP relaxed 21 defect structures with PBEsol, and then, with r²SCAN, the best at each charge that the defect held. A relaxation stops, often at its first step in the second functional, once it is predicted to gain under 4 meV more in the first or 8 meV in the second, and that gain is counted. One that runs out of steps may have up to 50 meV left. The size correction (after Kumagai and Oba) uses a static permittivity of 12.2 to 12.8 by axis, from our DFT code's perturbation theory with r²SCAN. That functional gives this crystal a direct gap of only 0.12 eV, so the permittivity is a rough one, from a coarse k-mesh that avoids the points of high symmetry.", "At a charge of 0 or above, the vacancy's holes can bond the anions around it in many ways. So further starting structures brought those anions together, or moved one towards the empty site. The most promising new structures, if any, were also relaxed in r²SCAN, and count where it finds them clearly lower. A still lower one isn't ruled out.", "Only the nearest neighbours are listed, so longer bonds may be left out.", "The remaining notes are on the crystal's structure and ground state.", "r²SCAN puts Cu's and Ag's filled d levels too high, so such a compound's gap is typically 0.6 to 1.1 eV too narrow, and can close."], "caution": "Some of these results are doubtful; see the notes after them.", "values": {"host_band_gap_eV": 1.2, "stable_charges": [0, -1, -2], "transition_levels": [{"charges": "0/-1", "above_valence_band_eV": null, "below_conduction_band_eV": null}, {"charges": "-1/-2", "above_valence_band_eV": null, "below_conduction_band_eV": null}]}, "structure": {"cell": {"a": 12.514, "b": 5.706, "c": 5.722, "beta": 116.73}, "sites": [["Cu", "4c", 0.2497, 0, 0.7203], ["Cd", "2a", 0, 0.992, 0], ["Sn", "2b", 0, 0.5105, 0.5], ["Se", "4c", 0.143, 0.2598, 0.8858], ["S", "4c", 0.1374, 0.7453, 0.3945]], "relaxed_in": "r²SCAN", "starting_structure": "a calculated one from the Open Quantum Materials Database"}, "ground_state": {"method": "r²SCAN", "program": "our DFT code", "energy_above_hull_meV_per_atom": 16, "magnetic_order": "none"}, "notes_on_the_results": {"notes": ["Those differ slightly, which adds to the error of any difference between the runs, and can by itself fail a check.", "VASP then ran DD-RSH-CAM on three of the defect's structures and on the perfect cell, with the atoms held. Those are the states that were stable in r²SCAN or might become so, and the hybrid hasn't tested any other charge. The valence-band top is the perfect cell's highest level, moved by r²SCAN's step from its k-point to the true top, and the gap of 1.2 eV is DD-RSH-CAM's by our DFT code. These values leave out spin–orbit coupling, which hardly changes the ground state's gap. DD-RSH-CAM's share of exact exchange falls from 100% at short range to 8% at long range, which is the inverse of the crystal's electronic permittivity, and is half way between at 0.4 Å. In our tests DD-RSH-CAM gives Cu₂O its measured gap, but makes those of CuCl, CuBr and CuI 0.5 to 0.8 eV too wide.", "A carrier is widely spread in the hybrid. In so small a cell its exchange with itself and the size correction then make its level too deep, so that isn't settled. In our tests such acceptors came out 0.15 to 0.35 eV deeper than measured.", "As the Fermi level rises through the gap, the defect's charge goes from 0 to −1, then −2. (0/−1) isn't settled, and came out 0.14 eV above the valence-band top and 1.06 eV below the conduction-band bottom. (−1/−2) isn't settled, and came out 0.62 eV above the valence-band top and 0.58 eV below the conduction-band bottom. No positive state was found to be stable in the gap.", "Counting from the valence-band top, the study from r²SCAN's energies, in HSE06's gap of 0.9 eV, has (0/−1) at 0.11 eV; (−1/−2) shallow, about 0.18 eV from the valence-band top by a hydrogen-like model. That puts (0/−1) 0.74 eV below HSE06's conduction-band bottom.", "At a charge of −2, its 2 nearest S (at first 2.56 Å away) move about 0.1 Å inwards, and its 2 nearest Se (at first 2.65 Å away) move about 0.2 Å inwards. At a charge of −1, with one unpaired electron and 38% of the atoms' spin on two Se and two Cu, its 2 nearest S (at first 2.56 Å away) move about 0.1 Å inwards, and its 2 nearest Se (at first 2.65 Å away) move about 0.25 Å inwards. At a charge of 0, one Se atom nearby moves 1.0 Å towards the site, and then has 1 S at 2.33 Å, 1 Cu at 2.43 Å and 1 Sn at 2.68 Å.", "At a charge of −1 a carrier has a wide orbital, which in so small a cell gains up to 0.15 eV too much by exchange with itself, so it may be bound that much less."], "on_the_method": {"known_error": "This sort of defect wasn't checked systematically, but donors' levels deeper than 0.1 eV were 0.4 eV from measured ones on average, and anion vacancies' 0.2 eV."}}, "run_times": {"this_property": ["Our DFT code, r²SCAN DFPT permittivity and Born charges with their ground state (8 atoms, 200 k-points, 10×10×10 k-mesh for the density and further k-points of its own for the field's response): 2.1 min on 16 vCPUs (AMD EPYC).", "Our DFT code, RPA@r²SCAN dielectric matrix at one q-point with its ground state (8 atoms, 4 k-points, 761 empty bands, 150 eV screening cutoff): 20 s on 16 vCPUs (AMD EPYC).", "Our DFT code, DD-RSH-CAM single point (8 atoms, 75 k-points): 1.9 min on 16 vCPUs (AMD EPYC).", "Our DFT code, DD-RSH-CAM's screened stand-in single point with band energies (8 atoms, 75 k-points, bands at 1 k-point): 2.1 min on 16 vCPUs (AMD EPYC).", "Our DFT code, r²SCAN single point (8 atoms, 48 k-points): 10 s on 4 vCPUs (AMD EPYC).", "Our DFT code, HSE06 single point with band energies, 2 runs (8 atoms, 75 k-points): 2.0 min (bands at 1 k-point) and 2.0 min (bands at 5 k-points) on 16 vCPUs (AMD EPYC).", "Our DFT code, HSE06 single point (8 atoms, 75 k-points): 82 s on 16 vCPUs (AMD EPYC).", "Our DFT code, r²SCAN single point with band energies (8 atoms, 5×5×5 k-mesh, bands at 4 k-points): 16 s on 4 vCPUs (AMD EPYC).", "Our DFT code, r²SCAN DFPT permittivity and Born charges with their ground state (8 atoms, 48 k-points): 2.9 min on 16 vCPUs (AMD EPYC).", "Our DFT code, r²SCAN DFPT Γ-point phonons with their ground state (8 atoms, 48 k-points): 16 min on 16 vCPUs (AMD EPYC).", "pydefect, finite-size charge corrections, 16 runs: 2 s each on 4 vCPUs (AMD EPYC), summing to 32 s.", "Its runs, timed or not, include those on the perfect crystal, and the semilocal search for the defect's structures."]}}